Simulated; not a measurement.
{"formula": "Mn2CoRu", "space_group": "P4/mmm", "property": "Mössbauer parameters", "of": {"nucleus": "99Ru"}, "method": {"name": "r²SCAN", "program": "dft", "known_error": "In our tests its isomer shifts missed 11 measured ones by 0.06 mm/s on average, of a range of 1.9."}, "notes": ["The parameters are for atoms at rest. Velocities are for the γ ray of 89.4 keV. The coupling is eQVzz, for the excited level's tabulated quadrupole moment Q of +231 mb (Stone, IAEA, INDC(NDS)-0833, 2021).", "The hyperfine field rests on the calculated magnetic order, leaves out its orbital and dipolar parts, which can be as large, and isn't given as a value. In our tests on two oxides, with parallel spins, it was 0.9 and 2.9 times the measured one.", "The isomer shift is against Ru metal, from the density at the nucleus by a straight line that is fitted to the measured shifts of 11 sites. Four of those are complex ions, which we calculated in salts of our own choice. We haven't compared this nucleus's calculated couplings with measured ones.", "The gradients are those of the magnetic state, whose order, uneven filling of the orbitals or slight distortion can give a site a gradient or an asymmetry that the structure's symmetry forbids.", "The remaining notes are on the crystal's structure and ground state.", "r²SCAN puts the magnetic metals Cr, Fe and Co too low in energy beside many of their compounds, so one that has been made can seem unstable, most of all where that element is among its competing phases.", "r²SCAN can give a metal moments that are too large, or that the real one lacks, and can choose the wrong order.", "r²SCAN's large moments on Mn made several metals' volumes over 5% too large in our tests."], "values": {"sites": {"Ru": {"isomer_shift_mm_per_s": -0.03, "quadrupole_coupling_mm_per_s": -0.07, "Vzz_1e21_V_per_m2": -0.91, "asymmetry": 0, "Vzz_axis": "along c", "contact_hyperfine_field_T": null}}}, "structure": {"cell": {"a": 2.89, "c": 6.001}, "sites": [["Mn", "2g", 0, 0, 0.2341], ["Co", "1c", 0.5, 0.5, 0], ["Ru", "1d", 0.5, 0.5, 0.5]], "relaxed_in": "r²SCAN", "starting_structure": "a calculated one from the Alexandria database"}, "ground_state": {"method": "r²SCAN", "program": "dft", "energy_above_hull_meV_per_atom": 34, "magnetic_order": "ferrimagnetic"}, "notes_on_the_results": {"notes": ["At Ru the calculation gives a contact hyperfine field of −42.7 T, counted as positive along the crystal's net spin moment.", "By Löwdin's projections, Ru's d orbitals hold 7.41 electrons, and dxy + dx²−y² − (dxz + dyz)/2 − dz² is −0.02, with z along the axis of Vzz. These counts move charge from anions to cations, so they compare only between sites with like neighbours, and to about 0.03 electron. A positive imbalance makes Vzz more positive, but uneven p orbitals, which aren't counted, often outweigh it."]}, "run_times": {"this_property": ["r²SCAN single point with electric field gradients, 2 runs (4 atoms, spin-polarised): 39 s (7,938 k-points) and 90 s (18,954 k-points) on 16 vCPUs (AMD EPYC).", "r²SCAN single point (4 atoms, 4,096 k-points, spin-polarised): 83 s on 4 vCPUs (AMD EPYC).", "Together these used 40 vCPU-minutes."]}}